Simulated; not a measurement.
{"formula": "La4IrSn3", "space_group": "Pmm2", "property": "Mössbauer parameters", "of": {"nucleus": "119Sn"}, "method": {"name": "r²SCAN", "program": "dft", "known_error": "In our tests its isomer shifts missed 27 measured ones by 0.12 mm/s on average, and its splittings were typically a quarter off, and too large for tin(II)."}, "notes": ["The parameters are for atoms at rest. Velocities are for the γ ray of 23.87 keV. The splitting has the sign of eQVzz, for the excited level's tabulated quadrupole moment Q of −132 mb (Stone, IAEA, INDC(NDS)-0833, 2021). A site's number counts its element's sites in the structure's order.", "The isomer shift is against CaSnO₃ or SnO₂, from the density at the nucleus by a straight line that is fitted to the measured shifts of 27 sites. How well it ranks similar crystals hasn't been tested.", "Spin–orbit coupling is left out, which can move the gradients at and beside Ir and Sn. In our tests it moved some heavy elements' by next to nothing, and Bi's in Bi₂Se₃ by over half."], "values": {"sites": {"Sn1": {"isomer_shift_mm_per_s": 2.02, "quadrupole_splitting_mm_per_s": 1.39, "Vzz_1e21_V_per_m2": -16.6, "asymmetry": 0.27, "Vzz_axis": "along b"}, "Sn2": {"isomer_shift_mm_per_s": 1.85, "quadrupole_splitting_mm_per_s": 0.93, "Vzz_1e21_V_per_m2": -11.2, "asymmetry": 0.08, "Vzz_axis": "along b"}, "Sn3": {"isomer_shift_mm_per_s": 1.95, "quadrupole_splitting_mm_per_s": 1.12, "Vzz_1e21_V_per_m2": -12.3, "asymmetry": 0.75, "Vzz_axis": "along b"}}, "mean_isomer_shift_mm_per_s": 1.94}, "structure": {"cell": {"a": 4.556, "b": 4.68, "c": 11.355}, "sites": [["La", "1a", 0, 0, 0], ["La", "1b", 0, 0.5, 0.4359], ["La", "1c", 0.5, 0, 0.6822], ["La", "1d", 0.5, 0.5, 0.1883], ["Ir", "1a", 0, 0, 0.2443], ["Sn", "1b", 0, 0.5, 0.7335], ["Sn", "1c", 0.5, 0, 0.3894], ["Sn", "1d", 0.5, 0.5, 0.9078]], "relaxed_in": "r²SCAN", "starting_structure": "a calculated one from the Alexandria database"}, "ground_state": {"method": "r²SCAN", "program": "dft", "energy_above_hull_meV_per_atom": 92, "magnetic_order": "none"}, "notes_on_the_results": {"notes": ["By Löwdin's projections, Sn1's valence shell holds 1.40 s and 2.91 p electrons, of which the p orbital along the axis of Vzz holds 1.12 electrons, and the two across it 0.90 each on average; Sn2's valence shell holds 1.36 s and 3.06 p electrons, of which the p orbital along the axis of Vzz holds 1.08 electrons, and the two across it 0.99 each on average; Sn3's valence shell holds 1.37 s and 2.94 p electrons, of which the p orbital along the axis of Vzz holds 1.11 electrons, and the two across it 0.91 each on average. These counts move charge from anions to cations, so they compare only between sites with like neighbours, and to about 0.03 electron. In our tests such counts followed large changes of a gradient, but not always those of about 10%. In a few test crystals an s electron was worth about +3.6 mm/s of shift, and a p electron −0.4."]}, "run_times": {"this_property": ["r²SCAN single point with electric field gradients, 2 runs (8 atoms): 18 s (840 k-points) and 29 s (1,620 k-points) on 16 vCPUs (AMD EPYC).", "r²SCAN single point (8 atoms, 384 k-points): 72 s on 4 vCPUs (Intel Xeon).", "Together these used 17 vCPU-minutes."]}}